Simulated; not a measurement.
{"material": "amorphous SiO₂/largely crystalline HfO₂ with an oxide layer of 75% C and 25% La", "family": "dipole layers between amorphous silica and largely crystalline hafnia", "design": {"dopant": "La", "codopant": "C", "share": 75}, "added_cations_1e14_per_cm2": {"C": 5.44, "La": 1.81}, "method": "Learned potentials made this structure. NEP89 quenched the two films, and PET-MAD relaxed them, and then, with every mass set to 25 u, melted the middle of the stack at 5000 K, held it at 3200 K for 4.5 ps, cooled it to 1400 K in 9 ps and then to 100 K, and relaxed it. r²SCAN at 500 eV (PAW, Γ point, dipole correction) then relaxed it for up to 12 steps, towards 0.12 eV/Å. Atoms tagged 0 stayed where the potentials put them, and those tagged 2 moved as one body. The undoped stacks' and crystalline oxides' values were calculated beforehand in the DFT code, with the same PAW files. A threshold shift is the vacuum step of a blank, which is the same stack with a layer of HfO₂, less this stack's. In trials with C alone, no chain of bonds joined the silica to the hafnia in 12 of 16 cells. The shift of such a cell is that of two separate faces with the oxide between them, and not of a bonded gate stack. About half of the carbon was free CO₂.", "check_against_measurements": "This method missed its check: for six elements, differences between mean shifts were 0.32 V off, where 0.25 was allowed and predicting no change gives 0.44. That supports a large change's direction, and not its size. The other quantities are unchecked.", "limits": "There is no silicon channel, gate metal or fixed charge, and the layer was put at the interface by hand. The potentials have no explicit long-range electrostatics. PET-MAD's energies favour large dipoles more than r²SCAN's do, so it probably exaggerates differences between layers. The slab's free faces can set its gap. The melt's height is fixed by an assumed volume for each oxide, which the added thickness mostly repeats.", "note": "This is one small glass. Its step scatters from glass to glass by 0.6 to 1.2 V, depending on the layer, so only the mean of many is a prediction. A state's shares are as the DFT code divides it among the atoms, and another division would give other shares.", "zero_of_the_shifts": "The blank only adds HfO₂ to HfO₂, which should shift nothing, yet its vacuum step lies 0.26 ± 0.05 V from that of the stack with no layer, for an unknown cause. So the zero of these shifts is unsure by about that much, and those from the blank were mostly more negative than the measured ones.", "r2SCAN": {"vacuum_step_hafnia_less_silica_eV": 0.085, "slab_gap_eV": 3.8, "highest_filled_state_shares": {"O": 0.95, "Si": 0.0, "Hf": 0.05, "C": 0.0, "La": 0.0}, "lowest_empty_state_shares": {"O": 0.66, "Si": 0.22, "Hf": 0.01, "C": 0.05, "La": 0.07}, "threshold_shift_V": -1.362, "largest_force_left_eV_per_angstrom": 0.106, "dopants": {"C": {"effective_coordination_number": 2.16, "oxygen_bond_angstrom": 1.182, "share_of_its_oxygens_on_Si": 0.0, "share_of_its_oxygens_on_Hf": 0.15}, "La": {"effective_coordination_number": 3.53, "oxygen_bond_angstrom": 2.282, "share_of_its_oxygens_on_Si": 0.25, "share_of_its_oxygens_on_Hf": 0.62}}, "Si_O_Si_bridges": 47, "oxygens_on_one_Si": 2, "O_O_bonds": 0}, "structure_from_the_learned_potentials": {"cell_angstrom": [10.5, 10.5, 30.0], "elements": "O O O O O O Si O Si Si Si O O O O O Si Si Si O O O O O O Si Si Si O O O Si O O O O Si O O O O Si O O O O Si Si O O Si Si O O Si O O O O O Si Si Si Si O O O Si O O O Si O O Hf O O Hf Hf Hf O O O Hf O O O O Hf O O O Hf O O Hf O O O O Hf O Hf O O Hf O O O O O O Hf Hf Hf O Hf Hf O O O Hf Hf O Hf O O O Hf O Hf O O O O O O O O Hf Hf O O Hf O C O O C C O La O O O C O C La O O C O O O O O", "tags": "01000110010010111010110110011101111010000110111101110000110000011010101022221112112112212212212122211122122221112211111112221112121121212122221111111111111111111111111", "positions_angstrom": [[2.609, 7.785, 8.162], [6.719, 5.264, 11.403], [5.663, 5.964, 8.379], [4.306, 8.141, 6.213], [8.296, 1.01, 6.05], [7.617, 8.039, 11.9], [8.666, 1.738, 11.463], [8.242, 5.737, 7.374], [5.286, 4.387, 8.312], [9.933, 4.39, 11.653], [10.488, 8.053, 6.327], [6.395, 3.799, 7.303], [3.202, 3.743, 12.221], [2.153, 3.563, 5.593], [5.348, 3.74, 9.784], [1.241, 9.923, 9.265], [2.34, 4.901, 11.542], [8.825, 5.439, 5.887], [1.28, 8.32, 8.943], [3.838, 4.085, 7.65], [4.766, 0.693, 10.271], [3.276, 9.173, 11.449], [0.274, 1.742, 5.883], [7.53, 2.624, 10.671], [5.648, 9.753, 12.292], [6.728, 1.001, 6.38], [0.624, 3.317, 6.128], [4.297, 10.436, 11.658], [7.837, 6.852, 9.636], [9.814, 1.0, 10.597], [6.477, 1.127, 8.008], [5.811, 0.156, 9.146], [0.861, 4.835, 12.297], [6.986, 9.874, 9.995], [5.657, 3.032, 12.364], [6.797, 8.0, 7.398], [0.954, 3.602, 9.25], [1.538, 8.068, 5.81], [9.853, 0.628, 8.078], [2.889, 5.972, 6.138], [6.051, 10.086, 5.956], [2.269, 7.891, 11.692], [1.322, 2.028, 9.424], [4.785, 4.361, 5.234], [3.746, 1.144, 12.591], [2.094, 4.53, 9.958], [4.178, 2.697, 12.991], [0.323, 0.751, 9.353], [9.567, 6.902, 5.589], [10.098, 4.032, 10.078], [7.114, 9.62, 11.608], [7.768, 6.52, 11.206], [9.976, 4.324, 5.558], [4.895, 9.647, 8.278], [7.15, 6.618, 8.191], [6.222, 2.207, 5.396], [2.979, 6.387, 11.75], [1.252, 7.684, 10.42], [7.487, 4.775, 5.124], [0.604, 3.731, 7.682], [3.409, 4.463, 6.116], [5.507, 8.925, 6.96], [6.265, 3.812, 5.682], [6.335, 3.686, 11.064], [1.419, 8.15, 13.019], [0.049, 7.833, 7.979], [9.34, 3.004, 12.346], [2.859, 7.511, 6.578], [9.103, 5.812, 11.874], [9.984, 9.557, 5.978], [7.99, 0.406, 12.19], [9.77, 0.587, 6.471], [8.864, 3.602, 22.862], [1.872, 8.854, 22.868], [7.115, 10.267, 23.347], [3.615, 1.208, 24.876], [0.094, 4.758, 21.277], [7.224, 0.455, 19.425], [1.915, 3.256, 20.79], [5.366, 2.354, 24.45], [3.44, 7.402, 20.994], [0.129, 2.269, 21.096], [3.62, 8.899, 24.827], [5.311, 3.678, 20.69], [4.905, 7.264, 18.957], [1.868, 6.132, 23.059], [7.118, 6.458, 24.871], [0.118, 10.013, 21.239], [7.116, 5.017, 23.345], [1.867, 3.604, 22.864], [7.192, 3.786, 15.976], [5.37, 3.6, 22.863], [3.616, 10.266, 23.35], [0.082, 7.412, 21.04], [8.866, 8.851, 22.865], [0.16, 5.839, 19.568], [0.118, 6.458, 24.873], [5.365, 0.88, 23.061], [7.117, 1.209, 24.871], [7.381, 10.164, 21.175], [0.188, 8.372, 17.877], [5.672, 6.383, 16.11], [8.866, 2.355, 24.446], [3.618, 3.649, 24.821], [7.142, 4.404, 21.159], [1.869, 7.603, 24.451], [1.867, 0.881, 23.06], [0.116, 1.209, 24.874], [3.618, 6.456, 24.872], [1.791, 4.597, 19.304], [0.712, 6.246, 17.008], [3.613, 4.832, 21.2], [0.117, 10.268, 23.349], [3.617, 5.017, 23.345], [8.825, 8.45, 20.716], [0.572, 0.718, 13.811], [3.948, 0.957, 19.509], [3.453, 6.018, 19.4], [4.053, 1.65, 17.677], [5.446, 9.952, 19.207], [7.215, 0.775, 16.987], [5.368, 7.604, 24.447], [1.867, 2.354, 24.449], [0.116, 8.9, 24.825], [5.24, 8.382, 20.542], [3.472, 9.971, 20.985], [7.083, 7.599, 20.756], [8.867, 0.878, 23.059], [1.814, 8.612, 20.744], [5.365, 8.852, 22.862], [0.062, 0.793, 19.712], [9.294, 4.512, 19.067], [5.368, 6.129, 23.056], [1.896, 1.672, 19.412], [7.114, 8.9, 24.821], [10.35, 8.677, 15.988], [7.117, 3.651, 24.823], [1.248, 9.714, 18.949], [0.114, 3.651, 24.82], [0.116, 5.019, 23.346], [8.867, 7.604, 24.45], [8.868, 6.13, 23.059], [5.923, 1.957, 19.773], [8.949, 3.513, 20.702], [4.205, 2.913, 14.557], [1.44, 0.306, 14.463], [1.965, 5.91, 15.218], [4.794, 8.524, 16.266], [7.472, 0.17, 16.023], [5.217, 7.451, 16.222], [3.741, 2.32, 20.978], [4.348, 3.537, 16.733], [1.712, 7.288, 19.055], [0.019, 1.53, 17.24], [8.469, 5.371, 14.877], [1.883, 5.948, 16.484], [4.779, 4.476, 18.921], [0.828, 2.266, 16.852], [0.09, 7.148, 14.413], [7.728, 10.094, 15.064], [9.363, 7.299, 18.83], [7.824, 4.59, 15.439], [8.711, 1.84, 19.54], [1.593, 3.011, 16.422], [9.036, 9.803, 18.999], [2.922, 5.692, 17.193], [2.284, 10.433, 15.161]]}, "structure_after_r2SCAN": {"cell_angstrom": [10.5, 10.5, 30.0], "elements": "O O O O O O Si O Si Si Si O O O O O Si Si Si O O O O O O Si Si Si O O O Si O O O O Si O O O O Si O O O O Si Si O O Si Si O O Si O O O O O Si Si Si Si O O O Si O O O Si O O Hf O O Hf Hf Hf O O O Hf O O O O Hf O O O Hf O O Hf O O O O Hf O Hf O O Hf O O O O O O Hf Hf Hf O Hf Hf O O O Hf Hf O Hf O O O Hf O Hf O O O O O O O O Hf Hf O O Hf O C O O C C O La O O O C O C La O O C O O O O O", "tags": "01000110010010111010110110011101111010000110111101110000110000011010101022221112112112212212212122211122122221112211111112221112121121212122221111111111111111111111111", "positions_angstrom": [[2.609, 7.785, 8.162], [6.707, 5.167, 11.395], [5.663, 5.964, 8.379], [4.306, 8.141, 6.213], [8.296, 1.01, 6.05], [7.583, 7.952, 11.881], [8.637, 1.644, 11.478], [8.242, 5.737, 7.374], [5.286, 4.387, 8.312], [9.903, 4.29, 11.645], [10.488, 8.053, 6.327], [6.395, 3.799, 7.303], [3.161, 3.618, 12.139], [2.153, 3.563, 5.593], [5.354, 3.691, 9.754], [1.224, 9.884, 9.29], [2.318, 4.815, 11.528], [8.825, 5.439, 5.887], [1.277, 8.288, 8.957], [3.838, 4.085, 7.65], [4.758, 0.63, 10.271], [3.243, 9.059, 11.432], [0.274, 1.742, 5.883], [7.506, 2.524, 10.67], [5.618, 9.656, 12.253], [6.728, 1.001, 6.38], [0.624, 3.317, 6.128], [4.26, 10.324, 11.625], [7.835, 6.783, 9.644], [9.787, 0.917, 10.608], [6.477, 1.127, 8.008], [5.822, 0.14, 9.151], [0.833, 4.737, 12.274], [6.99, 9.839, 9.989], [5.601, 2.906, 12.313], [6.797, 8.0, 7.398], [0.922, 3.562, 9.248], [1.538, 8.068, 5.81], [9.853, 0.628, 8.078], [2.889, 5.972, 6.138], [6.051, 10.086, 5.956], [2.23, 7.782, 11.696], [1.291, 1.992, 9.426], [4.785, 4.361, 5.234], [3.67, 1.019, 12.531], [2.054, 4.498, 9.935], [4.117, 2.563, 12.924], [0.304, 0.707, 9.37], [9.567, 6.902, 5.589], [10.052, 3.962, 10.064], [7.094, 9.539, 11.603], [7.741, 6.433, 11.212], [9.976, 4.324, 5.558], [4.895, 9.647, 8.278], [7.15, 6.618, 8.191], [6.222, 2.207, 5.396], [2.965, 6.291, 11.731], [1.234, 7.596, 10.399], [7.487, 4.775, 5.124], [0.604, 3.731, 7.682], [3.409, 4.463, 6.116], [5.507, 8.925, 6.96], [6.265, 3.812, 5.682], [6.309, 3.591, 11.056], [1.344, 7.989, 12.996], [0.049, 7.833, 7.979], [9.318, 2.912, 12.342], [2.859, 7.511, 6.578], [9.073, 5.714, 11.895], [9.984, 9.557, 5.978], [7.973, 0.312, 12.212], [9.77, 0.587, 6.471], [8.625, 2.966, 22.72], [1.632, 8.217, 22.726], [6.876, 9.631, 23.205], [3.376, 0.571, 24.734], [-0.141, 4.135, 21.134], [6.982, -0.171, 19.268], [1.679, 2.643, 20.641], [5.127, 1.718, 24.308], [3.228, 6.785, 20.877], [-0.116, 1.662, 20.947], [3.381, 8.262, 24.685], [5.066, 3.024, 20.563], [4.706, 6.645, 18.838], [1.629, 5.495, 22.917], [6.878, 5.822, 24.729], [-0.117, 9.398, 21.095], [6.877, 4.381, 23.204], [1.628, 2.967, 22.722], [7.067, 3.161, 16.722], [5.13, 2.964, 22.721], [3.377, 9.63, 23.208], [-0.151, 6.796, 20.926], [8.627, 8.215, 22.723], [-0.061, 5.237, 19.462], [-0.121, 5.821, 24.731], [5.126, 0.244, 22.919], [6.878, 0.572, 24.73], [7.123, 9.546, 21.024], [-0.011, 7.808, 17.72], [5.558, 5.553, 16.055], [8.626, 1.718, 24.305], [3.379, 3.013, 24.679], [6.902, 3.752, 21.011], [1.63, 6.966, 24.309], [1.628, 0.245, 22.918], [-0.123, 0.573, 24.732], [3.379, 5.82, 24.73], [1.565, 3.999, 19.14], [0.712, 5.995, 16.632], [3.367, 4.197, 21.061], [-0.122, 9.632, 23.208], [3.378, 4.381, 23.203], [8.609, 7.848, 20.58], [0.666, 0.46, 13.782], [3.695, 0.315, 19.355], [3.231, 5.431, 19.29], [3.769, 0.968, 17.513], [5.207, 9.32, 19.063], [7.01, -0.177, 16.793], [5.128, 6.967, 24.305], [1.628, 1.718, 24.307], [-0.123, 8.263, 24.683], [5.032, 7.774, 20.418], [3.23, 9.347, 20.85], [6.878, 6.983, 20.613], [8.628, 0.242, 22.917], [1.588, 7.992, 20.62], [5.126, 8.215, 22.72], [-0.183, 0.192, 19.576], [9.086, 3.908, 18.902], [5.128, 5.493, 22.915], [1.647, 1.075, 19.269], [6.875, 8.264, 24.68], [10.054, 8.285, 15.867], [6.878, 3.015, 24.681], [1.037, 9.113, 18.82], [-0.125, 3.014, 24.678], [-0.123, 4.382, 23.204], [8.628, 6.967, 24.308], [8.628, 5.494, 22.917], [5.661, 1.326, 19.586], [8.708, 2.904, 20.548], [4.122, 2.723, 14.482], [1.516, -0.073, 14.375], [2.058, 5.587, 14.947], [4.594, 7.665, 16.063], [7.101, -0.892, 15.873], [5.059, 6.607, 16.101], [3.494, 1.685, 20.825], [4.15, 2.928, 16.725], [1.488, 6.66, 18.951], [-0.206, 0.973, 17.141], [8.572, 4.718, 15.885], [1.897, 5.576, 16.202], [4.557, 3.879, 18.821], [0.59, 1.75, 16.795], [0.022, 6.809, 14.323], [7.178, 8.927, 14.948], [9.189, 6.701, 18.659], [7.828, 3.954, 16.342], [8.444, 1.232, 19.413], [1.329, 2.533, 16.372], [8.804, 9.2, 18.88], [2.803, 5.181, 17.006], [2.354, 9.934, 15.008]]}, "run_times": ["melt and quench of 2 cells with the learned potential PET-MAD, 64 runs (167 atoms): 2,798 to 6,594 s each on 4 vCPUs (AMD EPYC, Intel Xeon).", "r²SCAN relaxation, 121 runs (167 atoms): 194 to 1,022 s each on 16 vCPUs (AMD EPYC, Intel Xeon).", "HSE06 single point, 4 runs (167 atoms): 457 to 934 s each on 16 vCPUs (AMD EPYC, Intel Xeon)."]}